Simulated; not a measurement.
{"formula": "Zr6Ru5Pt", "space_group": "Immm", "property": "Bader charges", "method": {"name": "r²SCAN, with Bader's analysis of the density", "program": "our DFT code", "known_error": "In our tests on over 100 crystals, our DFT code's and VASP's mean charges of an element differed by 0.01 e in the median, and by about 0.3 e at most, in perchlorates, where our DFT code's match a calculation with all the electrons."}, "notes": ["Sites are numbered by element in the order of the structure's list, and are given only where an element's atoms differ by 0.05 e or more.", "A Bader charge is not an oxidation state: in a salt it's usually smaller, and in an alloy it also counts how the atoms share the space.", "Our own script averages the atoms' charges, and gives any maximum of the density on a bond between two like atoms of a non-metal or metalloid to those atoms.", "Electrons between the atoms, as in an electride, count as an atom's unless the density has a maximum there.", "The values leave out spin–orbit coupling."], "values": {"mean_charges_e": {"Zr": 1.57, "Ru": -1.51, "Pt": -1.84}, "charges_of_unlike_sites_e": {"Ru1": -1.5, "Ru2": -1.55, "Ru3": -1.48}, "mean_basin_volumes_Å3": {"Zr": 13.1, "Ru": 21.6, "Pt": 23.6}}, "structure": {"cell": {"a": 4.621, "b": 6.563, "c": 13.859}, "sites": [["Zr", "4g", 0, 0.2446, 0], ["Zr", "8l", 0, 0.2524, 0.3317], ["Ru", "2b", 0, 0.5, 0.5], ["Ru", "4i", 0, 0, 0.1664], ["Ru", "4j", 0.5, 0, 0.3333], ["Pt", "2c", 0.5, 0.5, 0]], "relaxed_in": "r²SCAN", "starting_structure": "a calculated one from the Alexandria database"}, "ground_state": {"method": "r²SCAN", "program": "our DFT code", "energy_above_hull_meV_per_atom": 70, "magnetic_order": "none"}, "run_times": {"this_property": ["Our DFT code, r²SCAN single point with Bader charges (12 atoms, 432 k-points): 11 s on 16 vCPUs (AMD EPYC)."]}}